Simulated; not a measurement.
{"formula": "Ca2CuAl4Ge2", "space_group": "I4/mmm", "property": "orbital make-up of the electronic states", "method": {"name": "r²SCAN, with Löwdin's projections of the states", "program": "our DFT code", "known_error": "In our tests on 61 crystals, our DFT code and VASP agreed within 0.05 eV on a centre and 1 point on a share nine times in ten, but another choice of orbitals often changes a share by 10 to 60% of itself, and typically moves a centre by 0.1 eV, or by 0.3 for an early metal's d and 0.7 for a metal's p."}, "notes": ["Our DFT code projects the states on free atoms' orbitals, made orthogonal by Löwdin's method, and our own script averages over energy, so counts and shares are approximate.", "A shell's centre is the mean energy of the middle 80% of its filled states, over all its element's atoms, and its marks are the means around their 10% and 90% points. Its count includes its share of the bonds, so a formally empty shell has one too.", "Energies are from the Fermi level, and states are counted down to −12 eV, or −17 for Al 3p, Ge 4s and Ge 4p. A shell may have gaps between its marks, so its centre is a mean and needn't be a level. Weight in a distant band can pull a mark far out, and the centre too.", "Densities of states are of both spins, and are converged to about 5%, except beside narrow peaks and in dips. Those at the Fermi level are averaged over about 0.1 eV, so beside a steep edge they take in its tail.", "The rest of the states lies in shells that aren't named, such as most elements' outer s, or in no orbital, as between the atoms. Most metals' empty p shells aren't projected on, so their neighbours' counts and shares take in part of that weight.", "The empty d shell of Ca is projected on for the shares, and not for the counts.", "The d shell of Ca is wide enough to take in part of the neighbours' states, so its weight at the Fermi level can be too high."], "structure": {"cell": {"a": 4.214, "c": 19.692}, "sites": [["Ca", "4e", 0, 0, 0.1878], ["Cu", "2a", 0, 0, 0], ["Al", "8g", 0, 0.5, 0.0678], ["Ge", "4e", 0, 0, 0.3466]], "relaxed_in": "r²SCAN", "starting_structure": "a calculated one, made by putting other elements into a structure from the Materials Project or the Crystallography Open Database and relaxing it with the learned potential PET-OMat"}, "values": {"filled_shells": {"Cu 3d": {"electrons_per_atom": 9.7, "centre_eV": -4.9, "lower_mark_eV": -5.6, "upper_mark_eV": -3.8}, "Al 3p": {"electrons_per_atom": 2.2, "centre_eV": -4.53, "lower_mark_eV": -9.5, "upper_mark_eV": -1.5}, "Ge 4s": {"electrons_per_atom": 1.5, "centre_eV": -8.91, "lower_mark_eV": -10.8, "upper_mark_eV": -4.4}, "Ge 4p": {"electrons_per_atom": 3.6, "centre_eV": -3.16, "lower_mark_eV": -6.0, "upper_mark_eV": -1.2}}, "states_at_the_fermi_level_per_eV_per_atom": 0.31, "mean_states_per_eV_per_atom_in_ranges_from_the_fermi_level": {"−1.5 to 0 eV": 0.21, "−0.3 to 0 eV": 0.31, "0 to 0.3 eV": 0.33, "0 to 1.5 eV": 0.44}, "shares_at_the_fermi_level_percent": {"Ca 3d": 34, "Al 3p": 20, "Ge 4p": 17, "Cu 3d": 3, "Ge 4s": 1, "the rest": 25}, "states_at_the_fermi_level_per_eV_per_atom_of_its_element": {"Ca 3d": 0.47, "Cu 3d": 0.071, "Al 3p": 0.14, "Ge 4s": 0.021, "Ge 4p": 0.23}}, "ground_state": {"method": "r²SCAN", "program": "our DFT code", "energy_above_hull_meV_per_atom": 29, "magnetic_order": "none"}, "notes_on_the_results": {"notes": ["Within 1.5 eV of the Fermi level the density of states, per eV and atom and averaged over about 0.1 eV, is highest (0.72) at the upper end of that range. Within 1.5 eV of the Fermi level it is lowest (0.14) at −0.45 eV."]}, "run_times": {"this_property": ["Our DFT code, r²SCAN single point with density of states, 2 runs (9 atoms, 9×9×9 k-mesh, 16×16×16 k-mesh for the density of states): 21 to 23 s each on 16 vCPUs (AMD EPYC).", "Of these, the runs added for the analysis of the shells (methods run: r²SCAN) used 6.1 vCPU-minutes.", "Of these, the runs added for the analysis of the Fermi level (methods run: r²SCAN) used 5.6 vCPU-minutes.", "A calculation may also rest on runs that weren't added for it."]}}